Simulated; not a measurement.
{"formula": "Ba2IrPt3Sn4", "space_group": "P-4m2", "property": "relaxed structure and formation energy", "method": {"name": "r²SCAN", "program": "our DFT code", "known_error": "On alloys and other crystals with few anions or none in our tests, it missed measured formation enthalpies by 0.05 eV per atom and volumes by 1.5% on average. Its competing phases and elements may have used any of our builds. Put on one zero, their energies agreed within 0.13 meV per atom in nine of ten, but about one magnetic run in fifty ended in another state."}, "notes": ["A learned potential took the relaxation's first steps, and DFT finished it. No distortion of lower symmetry was looked for, except any that an order of spins or orbitals brings, so the crystal may be unstable against one.", "The values with spin–orbit coupling rest on a further run, with no atom moved. All the others leave it out. In our tests on six compounds, our DFT code and VASP differed by 0.01 eV per atom on average in the coupling's effect on the formation energy.", "The hull is built from a list of measured and predicted phases of these elements, in the same method. Most of those were relaxed by a learned potential and then loosely by DFT, which in a few left the potential's cell as it was.", "In our tests the cohesive energies of 22 transition metals missed by 0.4 eV per atom on average, and a compound carries its elements' errors in proportion.", "The states at the Fermi level are averaged over about 0.1 eV.", "A label such as Pt1 counts that element's sites, in the structure's order.", "The formation energy is relative to bcc Ba, fcc Ir, fcc Pt and grey Sn.", "Our list of phases has no other structure of this formula, so none was compared.", "r²SCAN puts grey tin, the reference for Sn, about 0.1 eV per atom too far below white tin, the metal (against the real difference in Mehl et al., arXiv:2010.07168). So a metal's formation energy can be about 0.1 eV too high for each Sn atom, as our fit to measured intermetallics also finds, with a wide scatter. That changes its energy above the hull only where elemental Sn is a competing phase."], "values": {"formation_energy_eV_per_atom": -0.754, "energy_above_hull_meV_per_atom": 26, "cohesive_energy_eV_per_atom": 4.88, "band_gap_eV": 0.0, "states_at_fermi_level_per_eV_per_atom": 0.56, "unenhanced_sommerfeld_coefficient_mJ_per_K2_per_mol_of_atoms": 1.32, "density_g_per_cm3": 10.58, "volume_Å3_per_atom": 23.97, "magnetic_order": "none", "formation_energy_with_spin_orbit_eV_per_atom": -0.728, "band_gap_with_spin_orbit_eV": 0.0, "states_at_fermi_level_with_spin_orbit_per_eV_per_atom": 0.56, "dimensions_of_bonding": 3, "is_polar": false, "nearest_neighbours_Å": {"Ir–Sn": 2.69, "Pt–Sn": 2.69, "Ba–Ir": 3.56}, "neighbours": {"Ba": "2 Ir at 3.56 Å, 6 Pt (2 at 3.56 and 4 at 3.59 Å) and 8 Sn (4 at 3.59 and 4 at 3.62 Å) [1 more Sn at 4.00 Å]", "Ir": "4 Sn at 2.69 Å, 4 Pt at 3.32 Å and 4 Ba at 3.56 Å", "Pt1": "4 Sn at 2.69 Å, 4 Ir at 3.32 Å and 4 Ba at 3.56 Å", "Pt2": "5 Sn (4 at 2.72 and 1 at 2.74 Å) and 4 Ba at 3.59 Å", "Sn1 and Sn2": "4 Pt at 2.72 Å, 4 Sn at 3.32 Å and 4 Ba at 3.62 Å [distorted cuboctahedron]", "Sn3": "2 Ir at 2.69 Å, 3 Pt (2 at 2.69 and 1 at 2.74 Å) and 4 Ba at 3.59 Å [1 more Ba at 4.00 Å]"}, "lowest_mixture_of_other_formulas": [{"formula": "BaPt2Sn2", "space_group": "P2_1/m", "share_of_atoms": 0.7, "formation_energy_eV_per_atom": -0.869, "structure_is_from": "OQMD"}, {"formula": "Ba2Ir4Sn5", "space_group": "Cmcm", "share_of_atoms": 0.22, "formation_energy_eV_per_atom": -0.516, "structure_is_by_analogy": true}, {"formula": "BaPtSn", "space_group": "P2_13", "share_of_atoms": 0.06, "formation_energy_eV_per_atom": -0.963, "structure_is_by_analogy": true}, {"formula": "Ir", "share_of_atoms": 0.02}], "energy_above_that_mixture_meV_per_atom": 26}, "structure": {"cell": {"a": 4.695, "c": 10.876}, "sites": [["Ba", "2g", 0, 0.5, 0.2465], ["Ir", "1a", 0, 0, 0], ["Pt", "1b", 0.5, 0.5, 0], ["Pt", "2g", 0, 0.5, 0.6272], ["Sn", "1c", 0.5, 0.5, 0.5], ["Sn", "1d", 0, 0, 0.5], ["Sn", "2g", 0, 0.5, 0.8791]], "relaxed_in": "r²SCAN", "before_relaxation": {"source": "a calculated one from the Alexandria database", "space_group": "P-4m2", "cell": {"a": 4.714, "c": 11.037}, "sites": [["Ba", "2g", 0, 0.5, 0.2472], ["Ir", "1a", 0, 0, 0], ["Pt", "1b", 0.5, 0.5, 0], ["Pt", "2g", 0, 0.5, 0.6288], ["Sn", "1c", 0.5, 0.5, 0.5], ["Sn", "1d", 0, 0, 0.5], ["Sn", "2g", 0, 0.5, 0.8782]]}}, "notes_on_the_results": {"notes": ["No lower state came from starting with parallel or opposed spins."]}, "run_times": {"relaxation_and_ground_state": ["The learned potential PET-MAD, first guess at the structure, which DFT may not use (10 atoms): 19 s on 4 vCPUs (AMD EPYC).", "Our DFT code, r²SCAN single point, 8 runs: from 14 s (10 atoms, 128 k-points, light settings) to 80 s (20 atoms, 64 k-points, spin-polarised, light settings) on 4 vCPUs (AMD EPYC), summing to 4.6 min.", "Our DFT code, r²SCAN single point (20 atoms, 64 k-points, spin-polarised, light settings): 24 s on 16 vCPUs (AMD EPYC).", "Our DFT code, r²SCAN relaxation (10 atoms, 192 k-points, 6 steps): 18 s on 16 vCPUs (AMD EPYC).", "Our DFT code, r²SCAN single point with band energies (10 atoms, 196 k-points, bands at 93 k-points): 16 s on 16 vCPUs (AMD EPYC).", "Our DFT code, r²SCAN single point with density of states (10 atoms, 72 k-points, 576-point k-mesh for the density of states): 34 s on 4 vCPUs (AMD EPYC).", "Our DFT code, r²SCAN+SOC single point with density of states (10 atoms, 72 k-points, 576-point k-mesh for the density of states): 31 s on 16 vCPUs (AMD EPYC).", "Together these used 46 vCPU-minutes."]}}